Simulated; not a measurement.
{"formula": "Gd2W2O7", "space_group": "I4_1/a", "property": "relaxed structure and formation energy", "method": {"name": "r²SCAN+U (U = 3 eV on W)", "program": "dft", "known_error": "On oxides and halides with a U in our tests, it missed measured formation enthalpies by 0.03 eV per atom and volumes by 1% on average. Its competing phases and elements may have used any of our builds. Put on one zero, their energies agreed within 0.13 meV per atom in nine of ten, but about one magnetic run in fifty ended in another state."}, "notes": ["A learned potential took the relaxation's first steps, and DFT finished it. No distortion of lower symmetry was looked for, except any that an order of spins or orbitals brings, so the crystal may be unstable against one.", "The values with spin–orbit coupling rest on a further run, with no atom moved and the spins started along c. All the others leave it out.", "The hull is built from a list of measured and predicted phases of these elements, in the same method. Most of those were relaxed by a learned potential and then loosely by DFT, which in a few left the potential's cell as it was.", "The energies of the metals with a U, and of O₂, F₂ and Cl₂, each have a shift that is fitted to measured formation enthalpies.", "A label such as O1 counts that element's sites, in the structure's order.", "The formation energy is relative to ferromagnetic hcp Gd, W's fitted energy and O₂'s fitted energy.", "The formation energy isn't corrected for spin–orbit coupling.", "The gap in r²SCAN+U may be too narrow, but a U on Mo or W can also open a gap in a crystal that is really a metal.", "The magnetic orders were compared without spin–orbit coupling, which is strong on W, and can change which is lowest.", "r²SCAN+U can choose the wrong magnetic order, or give one to a crystal that really has none.", "With a U, an order of the d orbitals can distort a crystal far more than it really does."], "caution": "Some of these results are doubtful; see the notes after them.", "values": {"formation_energy_eV_per_atom": -2.89, "energy_above_hull_meV_per_atom": 39, "band_gap_eV": 1.13, "gap_is_direct": false, "least_direct_gap_eV": 1.57, "density_g_per_cm3": 9.38, "volume_Å3_per_atom": 12.78, "magnetic_order": "ferromagnetic", "kind_of_order_is_decided_in_this_method": false, "net_moment_μB_per_formula_unit": 18.0, "band_gap_with_spin_orbit_eV": 1.16, "dimensions_of_bonding": 3, "is_polar": false, "nearest_neighbours_Å": {"W–O": 2.02, "Gd–O": 2.25}, "neighbours": {"Gd": "8 O at 2.25 to 2.56 Å", "W": "6 O (2 at 2.02, 2 at 2.04 and 2 at 2.08 Å) [WO₆ octahedron, angles 80 to 100°]", "O1": "4 Gd at 2.25 Å", "O2": "2 W at 2.04 Å (128° apart) and 2 Gd at 2.51 Å", "O3": "2 W at 2.02 and 2.08 Å (127° apart) and 2 Gd at 2.44 and 2.56 Å"}, "shortest_distances_of_other_pairs_Å": {"Gd–Gd": 3.68, "Gd–W": 3.68, "W–W": 3.68}, "lowest_mixture_of_other_formulas": [{"formula": "Gd2WO6", "space_group": "P2/c", "share_of_atoms": 0.545, "formation_energy_eV_per_atom": -3.247, "structure_is_by_analogy": true}, {"formula": "Gd2W2O9", "space_group": "P2_1/c", "share_of_atoms": 0.394, "formation_energy_eV_per_atom": -2.941, "structure_is_from": "the Materials Project"}, {"formula": "W", "share_of_atoms": 0.061}], "energy_above_that_mixture_meV_per_atom": 39}, "structure": {"origin_choice": 2, "cell": {"a": 7.36, "c": 10.382}, "sites": [["Gd", "8c", 0, 0, 0], ["W", "8d", 0, 0, 0.5], ["O", "4a", 0, 0.25, 0.125], ["O", "8e", 0, 0.25, 0.4142], ["O", "16f", 0.209, 0.0348, 0.6332]], "relaxed_in": "r²SCAN+U (U = 3 eV on W)", "before_relaxation": {"source": "a guess, made by putting other elements into another crystal's structure, and relaxing or resizing it with learned potentials", "space_group": "Fd-3m", "origin_choice": 2, "cell": {"a": 10.362}, "sites": [["Gd", "16c", 0, 0, 0], ["W", "16d", 0.5, 0.5, 0.5], ["O", "8a", 0.125, 0.125, 0.125], ["O", "48f", 0.4133, 0.125, 0.125]]}}, "notes_on_the_results": {"notes": ["The crystal's relaxation began in space group Fd-3m with 22 atoms in the primitive cell, and didn't keep that symmetry.", "Through its 8 O, Gd shares edges with 6 Gd and 6 W. Through its 6 O, W shares edges with 6 Gd, and corners with 6 W (W–O–W 127 to 128°).", "No other structure of this formula was found to lie lower.", "The lowest calculated mixture of competing phases rests on the fitted energy of W, with which that metal's compounds are usually off by 0.1 eV for each of its atoms, and seldom by over 0.3. Alloys and other metal-rich compounds of W are left out in r²SCAN+U, and one of them might lower the mixture.", "The magnetic order is undecided, since the lowest states are too close to rank with confidence.", "Occupations of the d shells' natural orbitals, out of 1 for each spin, with U = 3 eV on W: W, majority 0.97 × 2, 0.35, 0.33, 0.26 and minority 0.31, 0.29, 0.17, 0.14, 0.12.", "The electrons with a U may settle in several states, and this is the lowest that a search found in this cell. The orbitals with a U have less symmetry than the starting structure, and the atoms were free to follow.", "The band gap is indirect, from a point near k = (0.67, 0.25, 0) to Γ. Both edges of the gap belong to the majority spin. The least direct gap within one spin lies at a point near k = (0.25, 0.67, 0). Here k is in the reciprocal axes of the conventional cell."]}, "run_times": {"relaxation_and_ground_state": ["The learned potential PET-OMat, first guess at the structure, which DFT may not use (22 atoms): 6 s on 4 vCPUs (AMD EPYC).", "r²SCAN+U single point (22 atoms, 3×3×3 k-mesh, spin-polarised): 38 s on 4 vCPUs (AMD EPYC).", "r²SCAN+U search for the lowest filling of the orbitals, 3 runs (22 atoms, 2×2×2 k-mesh, spin-polarised, light settings): 26 s to 9.8 min each on 4 vCPUs (AMD EPYC), summing to 13 min.", "r²SCAN+U single point, 15 runs (22 atoms, spin-polarised): from 11 s (16 k-points, light settings) to 24 s (54 k-points, light settings) on 4 vCPUs (AMD EPYC), summing to 4.4 min.", "r²SCAN+U single point, 37 runs (spin-polarised, light settings): from 7 s (22 atoms, 3×3×3 k-mesh) to 32 s (44 atoms, 32 k-points) on 16 vCPUs, summing to 7.0 min.", "r²SCAN+U relaxation (22 atoms, 3×3×3 k-mesh, spin-polarised, 6 steps): 29 s on 4 vCPUs (AMD EPYC).", "r²SCAN+U relaxation, 7 runs (spin-polarised): from 10 s (22 atoms, 3×3×3 k-mesh, 4 steps) to 2.5 min (44 atoms, 64 k-points, 2 steps) on 16 vCPUs (AMD EPYC), summing to 6.9 min.", "r²SCAN+U single point with band energies, 4 runs (22 atoms, spin-polarised): from 14 s (3×3×3 k-mesh, bands at 16 k-points) to 26 s (128 k-points, bands at 44 k-points) on 16 vCPUs (AMD EPYC), summing to 79 s.", "r²SCAN+U+SOC single point with band energies (22 atoms, 3×3×3 k-mesh, bands at 16 k-points): 26 s on 16 vCPUs (AMD EPYC).", "Together these used 5.4 vCPU-hours."]}}